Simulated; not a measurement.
{"formula": "LaAl7", "space_group": "Fm-3m", "property": "electric field gradients and quadrupole couplings", "method": {"name": "r²SCAN", "program": "dft", "known_error": "In our tests on 74 crystals, 83 quadrupole couplings of various elements lay typically 10% from the measured ones, and within 25% four times in five, though small ones can be far off."}, "notes": ["The gradients are for atoms at rest. Vzz is the tensor's principal value of largest size. A coupling is the size of eQVzz/h, for the isotope's tabulated quadrupole moment Q (Stone, IAEA, INDC(NDS)-0833, 2021). A site's number counts its element's sites in the structure's order."], "structure": {"cell": {"a": 8.506}, "sites": [["La", "4a", 0, 0, 0], ["Al", "4b", 0.5, 0.5, 0.5], ["Al", "24d", 0, 0.25, 0.25]], "relaxed_in": "r²SCAN", "starting_structure": "a guess, made by putting other elements into a known structure and scaling its cell"}, "values": {"sites": {"La": {"Vzz_1e21_V_per_m2": 0.0}, "Al1": {"Vzz_1e21_V_per_m2": 0.0}, "Al2": {"Vzz_1e21_V_per_m2": -1.32, "asymmetry": 0.34, "Vzz_axis": "along ⟨110⟩ (towards a neighbouring La)", "isotope": "27Al", "quadrupole_coupling_size_MHz": 4.68, "highest_NQR_line_MHz": 1.37}}}, "ground_state": {"method": "r²SCAN", "program": "dft", "energy_above_hull_meV_per_atom": 275, "magnetic_order": "none"}, "notes_on_the_results": {"notes": ["By Löwdin's projections, Al2's p orbital along the axis of Vzz holds 0.68 electrons, and the two across it 0.64 each on average. These counts move charge from anions to cations, so they compare only between sites with like neighbours, and to about 0.03 electron. In our tests an imbalance of under 0.2 electron followed the gradient poorly."]}, "run_times": {"this_property": ["r²SCAN single point with electric field gradients, 2 runs (8 atoms): 7 s (11×11×11 k-mesh) and 8 s (14×14×14 k-mesh) on 4 vCPUs (AMD EPYC).", "r²SCAN single point (8 atoms, 8×8×8 k-mesh): 4 s on 4 vCPUs (AMD EPYC).", "Together these used 76 vCPU-seconds."]}}